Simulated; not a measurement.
{"formula": "Ag5AuTe4", "space_group": "C2/m", "property": "orbital make-up of the electronic states", "method": {"name": "r²SCAN+rVV10, with Löwdin's projections of the states", "program": "our DFT code", "known_error": "In our tests on 61 crystals, our DFT code and VASP agreed within 0.05 eV on a centre and 1 point on a share nine times in ten, but another choice of orbitals often changes a share by 10 to 60% of itself, and typically moves a centre by 0.1 eV, or by 0.3 for an early metal's d and 0.7 for a metal's p."}, "notes": ["Our DFT code projects the states on free atoms' orbitals, made orthogonal by Löwdin's method, and our own script averages over energy, so counts and shares are approximate.", "A shell's centre is the mean energy of the middle 80% of its filled states, over all its element's atoms, and its marks are the means around their 10% and 90% points. Its count includes its share of the bonds, so a formally empty shell has one too.", "Energies are from the Fermi level, and states are counted down to −12 eV, or −17 for Te 5s and Te 5p. A shell may have gaps between its marks, so its centre is a mean and needn't be a level. Weight in a distant band can pull a mark far out, and the centre too.", "Densities of states are of both spins, and are converged to about 5%, except beside narrow peaks and in dips. Those at the Fermi level are averaged over about 0.1 eV, so beside a steep edge they take in its tail.", "The rest of the states lies in shells that aren't named, such as most elements' outer s, or in no orbital, as between the atoms. Most metals' empty p shells aren't projected on, so their neighbours' counts and shares take in part of that weight.", "These states are calculated without spin–orbit coupling, which would split Au 5d and Te 5p."], "structure": {"cell": {"a": 14.543, "b": 4.174, "c": 8.559, "beta": 94.91}, "sites": [["Ag", "2a", 0, 0, 0], ["Ag", "4i", 0.362, 0, 0.5704], ["Ag", "4i", 0.4571, 0, 0.2518], ["Au", "2c", 0, 0, 0.5], ["Te", "4i", 0.1655, 0, 0.6646], ["Te", "4i", 0.3803, 0, 0.9001]], "relaxed_in": "r²SCAN+rVV10", "starting_structure": "a calculated one from the Alexandria database"}, "values": {"filled_shells": {"Ag 4d": {"electrons_per_atom": 9.8, "centre_eV": -4.49, "lower_mark_eV": -5.6, "upper_mark_eV": -3.0}, "Au 5d": {"electrons_per_atom": 9.7, "centre_eV": -4.3, "lower_mark_eV": -5.8, "upper_mark_eV": -2.7}, "Te 5s": {"electrons_per_atom": 1.9, "centre_eV": -11.38, "lower_mark_eV": -12.1, "upper_mark_eV": -6.5}, "Te 5p": {"electrons_per_atom": 4.5, "centre_eV": -2.84, "lower_mark_eV": -5.7, "upper_mark_eV": -0.6}}, "states_at_the_fermi_level_per_eV_per_atom": 0.31, "mean_states_per_eV_per_atom_in_ranges_from_the_fermi_level": {"−1.5 to 0 eV": 0.51, "−0.3 to 0 eV": 0.3, "0 to 0.3 eV": 0.35, "0 to 1.5 eV": 0.17}, "shares_at_the_fermi_level_percent": {"Te 5p": 73, "Ag 4d": 15, "Te 5s": 2, "Au 5d": 1, "the rest": 8}, "states_at_the_fermi_level_per_eV_per_atom_of_its_element": {"Ag 4d": 0.095, "Au 5d": 0.045, "Te 5s": 0.016, "Te 5p": 0.57}}, "ground_state": {"method": "r²SCAN+rVV10", "program": "our DFT code", "energy_above_hull_meV_per_atom": 72, "magnetic_order": "none"}, "notes_on_the_results": {"notes": ["Within 1.5 eV of the Fermi level the density of states, per eV and atom and averaged over about 0.1 eV, is highest (0.65) at −1.40 eV. Within 1.5 eV of the Fermi level it is lowest (0.053) at +1.00 eV."]}, "run_times": {"this_property": ["Our DFT code, r²SCAN+rVV10 single point with density of states (10 atoms, 324 k-points, 2,048-point k-mesh for the density of states): 42 s on 16 vCPUs (AMD EPYC)."]}}